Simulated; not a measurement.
{"series": "Interstitials at the Lomer edge dislocation (Si core) in 3C-SiC", "what_changes": "the defect", "about": "These values are gathered from the members' own records, and the series may have further members that aren't given here. A pair of members is compared in the methods that have both. The methods disagree on it if two put it in opposite orders, each by more than any stated margin, and it's otherwise too close to tell if one is within that margin. Signs are counted likewise. A percentage is null where the mean size is within the margin. Agreement between methods doesn't show that they're right.", "quantities": [{"quantity": "the binding energy at the best place found, with the Fermi level at mid-gap unless a note says otherwise, in eV (positive for attraction)", "methods_and_checks": ["Plane-wave PAW DFT, on periodic arrays of dislocations 1 to 4 nm apart. r²SCAN relaxed the structures, and the other methods are single points. This kind of calculation missed its small check against measurements. In Si, r²SCAN binds neutral O 44% and neutral B 90% more strongly than measured, and neutral Au 53% more weakly, though measurements average over sites. A weaker check of sites, mostly against images of nitride alloys, passed with 9 of 10: in eight cases in GaN, AlN and diamond (four from one experiment) r²SCAN puts the solute on the observed side of the core, as its size alone would, and in GaN it picks the dislocation that gathers more Al, but not the one that gathers more Mg. Binding energies in other hosts, and the charge levels, are unchecked."], "members": [{"member": "H", "note": "Its charge is +1 at the core and +1 in the perfect crystal. Its record lists doubts.", "r²SCAN": 2.23, "HSE06": 2.21, "dielectric-dependent r²SCAN hybrid": 2.31}, {"member": "He", "note": "Its record lists doubts.", "r²SCAN": 1.51, "HSE06": 1.47, "dielectric-dependent r²SCAN hybrid": 1.51}, {"member": "Li", "note": "Its charge is +1 at the core and +1 in the perfect crystal. Its record lists doubts.", "r²SCAN": 1.65, "HSE06": 1.58, "dielectric-dependent r²SCAN hybrid": 1.65}, {"member": "B", "note": "Its charge is +1 at the core and +3 in the perfect crystal. Its record lists doubts.", "r²SCAN": 4.16, "HSE06": 3.72, "dielectric-dependent r²SCAN hybrid": 4.13}, {"member": "C", "note": "Its charge is +1 at the core and +1 in the perfect crystal. Its record lists doubts.", "r²SCAN": 3.97, "HSE06": 3.96, "dielectric-dependent r²SCAN hybrid": 4.06}, {"member": "N", "note": "Its charge is +2 at the core and +1 in the perfect crystal. Its record lists doubts.", "r²SCAN": 4.26, "HSE06": 4.32, "dielectric-dependent r²SCAN hybrid": 4.41}, {"member": "O", "note": "Its record lists doubts.", "r²SCAN": 4.59, "HSE06": 4.41, "dielectric-dependent r²SCAN hybrid": 4.64}, {"member": "F", "note": "Its charge is +1 at the core and +1 in the perfect crystal. Its record lists doubts.", "r²SCAN": 4.95, "HSE06": 4.83, "dielectric-dependent r²SCAN hybrid": 5.01}, {"member": "Na", "note": "Its charge is +1 at the core and +1 in the perfect crystal. Its record lists doubts.", "r²SCAN": 5.06, "HSE06": 4.98, "dielectric-dependent r²SCAN hybrid": 5.09}, {"member": "Al", "note": "Its charge is +1 at the core and +3 in the perfect crystal. Its record lists doubts.", "r²SCAN": 3.39, "HSE06": 3.1, "dielectric-dependent r²SCAN hybrid": 3.27}, {"member": "Si", "note": "Its charge is +1 at the core and +3 in the perfect crystal. Its record lists doubts.", "r²SCAN": 6.24, "HSE06": 5.95, "dielectric-dependent r²SCAN hybrid": 6.3}, {"member": "Ni", "note": "Its record lists doubts.", "r²SCAN": 3.39, "HSE06": 3.29, "dielectric-dependent r²SCAN hybrid": 3.39}], "agreement": {"margin": 0.03, "all methods": {"on_each_member's_sign": {"agree": 12, "disagree": 0}, "on_each_pair's_order": {"agree": 64, "disagree": 1, "too_close_to_tell": 1}}, "HSE06 against r²SCAN": {"on_each_member's_sign": {"agree": 12, "disagree": 0}, "on_each_pair's_order": {"agree": 64, "disagree": 1, "too_close_to_tell": 1}, "mean_difference": -0.132, "mean_absolute_difference_as_percent_of_the_mean_size": 3.7, "mean_absolute_difference_in_changes_between_members_as_percent_of_their_mean_size": 9.8}, "dielectric-dependent r²SCAN hybrid against r²SCAN": {"on_each_member's_sign": {"agree": 12, "disagree": 0}, "on_each_pair's_order": {"agree": 65, "disagree": 0, "too_close_to_tell": 1}, "mean_difference": 0.0308, "mean_absolute_difference_as_percent_of_the_mean_size": 1.5, "mean_absolute_difference_in_changes_between_members_as_percent_of_their_mean_size": 4.6}}}]}